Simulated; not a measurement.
{"formula": "SrPmAgTe3", "space_group": "P2_1/m", "property": "Bader charges", "method": {"name": "r²SCAN+rVV10, with Bader's analysis of the density", "program": "our DFT code", "known_error": "In our tests on ten compounds of lanthanides with 4f in the core, our DFT code's charge on the lanthanide was 0.03 to 0.08 e higher than VASP's, and no other element's differed by more."}, "notes": ["Sites are numbered by element in the order of the structure's list, and are given only where an element's atoms differ by 0.05 e or more.", "A Bader charge is not an oxidation state: in a salt it's usually smaller, and in an alloy it also counts how the atoms share the space.", "Our own script averages the atoms' charges, and gives any maximum of the density on a bond between two like atoms of a non-metal or metalloid to those atoms.", "The values leave out spin–orbit coupling.", "The remaining notes are on the crystal's structure and ground state.", "Pm is calculated as trivalent, with its 4f electrons held in the core, so their moment and levels are left out. Its PAW file is pslibrary's, regenerated with an added f projector that was set by agreement with VASP.", "r²SCAN+rVV10 puts Cu's and Ag's filled d levels too high, so such a compound's gap is typically 0.6 to 1.1 eV too narrow, and can close.", "With spin–orbit coupling a gap in r²SCAN+rVV10 is usually too narrow, so it needn't be nearer the real one than the gap without.", "The ground state's values with spin–orbit coupling are our DFT code's without it, plus the changes that VASP finds in r²SCAN, since our DFT code can't add it with our PAW files that hold 4f electrons in the core."], "caution": "The crystal's structure or ground state is in some doubt; see the notes after the results.", "values": {"mean_charges_e": {"Ag": 0.03, "Sr": 1.5, "Pm": 1.75, "Te": -1.09}, "charges_of_unlike_sites_e": {"Te1": -1.15, "Te2": -1.28, "Te3": -0.85}, "mean_basin_volumes_Å3": {"Ag": 21.5, "Sr": 20.7, "Pm": 20.2, "Te": 44.0}}, "structure": {"cell": {"a": 9.048, "b": 4.441, "c": 9.961, "beta": 103.81}, "sites": [["Ag", "2e", 0.0819, 0.25, 0.0807], ["Sr", "2e", 0.1932, 0.25, 0.7462], ["Pm", "2e", 0.6778, 0.25, 0.668], ["Te", "2e", 0.0897, 0.25, 0.368], ["Te", "2e", 0.5687, 0.25, 0.3389], ["Te", "2e", 0.7483, 0.25, 0.9885]], "relaxed_in": "r²SCAN+rVV10", "starting_structure": "a calculated one from the Alexandria database"}, "ground_state": {"method": "r²SCAN+rVV10", "program": "our DFT code", "energy_above_hull_meV_per_atom": 0, "magnetic_order_without_4f_moments": "none"}, "notes_on_the_results": {"notes": ["The remaining notes are on the crystal's structure and ground state.", "The ground state's band edges weren't searched for again with spin–orbit coupling, so its gap with that may be too wide."]}, "run_times": {"this_property": ["Our DFT code, r²SCAN+rVV10 single point with Bader charges (12 atoms, 100 k-points): 19 s on 16 vCPUs (Intel Xeon)."]}}